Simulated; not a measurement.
{"formula": "Bi2Te3", "space_group": "R-3m", "property": "a dopant's or impurity's charge states, levels and formation energy", "of": {"defect": "Sb on Te's site", "site": ["Te", "6c", 0, 0, 0.2137]}, "series": ["Guests on Te's site in Bi2Te3 (R-3m)", "Sb on Te's site in different crystals"], "results": {"r²SCAN+rVV10": {"method": {"name": "r²SCAN+rVV10 supercell at one k-point, searched from several starting structures in PBEsol, corrected for its size, and set against HSE06's band edges, with the energies of the states that are stable or nearly so from a larger supercell of 95 atoms at four k-points", "program": "VASP 6.6.1 for the supercells and the alignment of the band edges, and our DFT code for the host's permittivities, gap in HSE06 and competing phases, with our own scripts for the search, the relaxations and the size correction", "known_error": "As it's run here, 23 levels of single acceptors were 0.20 eV from measured ones on average, or 48% of their mean depth, and mostly too deep. It gave no value for 1 more, which may be the harder ones. For impurities of all sorts it missed our pass mark in Ge, since it lacked over a fifth of the levels and it often mistook the change from one guest to another: 29 levels were 24% of the gap off on average, and mostly too high. The tests of the method as it's run here weren't blind: the calculation, and our rules for which values count, were refined after results on those cases had been seen, though nothing was fitted to them. With earlier builds and no larger supercell, a blind test missed our pass mark on 15 acceptors, whose depths were 0.20 eV from measured ones on average (75% of the mean depth), and mostly too large. Formation energies were checked only for 8 interstitial 3d metals in Si, and were 0.43 eV (16%) from measured ones on average, and mostly too low.", "formation_energies": "They are VASP's, all shifted by under 0.01 eV, which is our DFT code's difference from it on single points at a charge of −1, each with its own elements. That is because VASP's PAW files here are lighter."}, "values": {"host_band_gap_in_HSE06_eV": 0.84, "stable_charges": [1, -1], "further_charges_may_be_stable": true, "transition_levels": [{"charges": "+1/-1", "above_valence_band_eV": 0.04, "below_conduction_band_eV": 0.8}], "formation_energy_with_fermi_level_at_valence_band_top_eV": {"+1": 0.66, "-1": 0.75}, "formation_energy_with_fermi_level_in_mid_gap_eV": 0.32, "growth_for_these_energies": {"favours_the_defect": "most", "chemical_potentials_from_elements_at_0_K_eV": {"Sb": 0.0, "Te": -0.43}, "in_equilibrium_with": ["elemental Sb", "solid BiSb from the Materials Project"]}}, "bader_charges": {"method": "Bader's partition of r²SCAN+rVV10's density in our DFT code, on VASP's structures and spins, in units of e. They are usually much smaller than formal charges.", "by_the_cell's_charge": {"+1": {"guest": 0.05, "atom_that_it_replaces": -0.42, "nearest_neighbours": [{"element": "Bi", "count": 2, "mean_charge": 0.57, "in_the_perfect_crystal": 0.74}, {"element": "Te", "count": 1, "mean_charge": -0.36, "in_the_perfect_crystal": -0.42}]}, "−1": {"guest": -0.16, "atom_that_it_replaces": -0.42, "nearest_neighbours": [{"element": "Bi", "count": 3, "mean_charge": 0.57, "in_the_perfect_crystal": 0.74}, {"element": "Te", "count": 2, "mean_charge": -0.45, "in_the_perfect_crystal": -0.42}]}}}, "second_code": {"method": "Our DFT code repeated the stable states in r²SCAN+rVV10 as single points on VASP's structures and spins, with its own PAW files and its own energies of the elements. It then searched each for a lower electronic state, with the spin free and the atoms held. The structures, the band edges, any change in a larger supercell and any hydrogen-like estimate are taken from the first calculation, so those aren't checked.", "levels_above_valence_band": {"(+1/−1)": {"VASP_eV": 0.04, "dft_eV": 0.06, "difference_as_percent_of_the_gap": 1.9}}, "formation_energy_from_the_elements_in_mid_gap": {"VASP_eV": 0.75, "dft_eV": 0.75, "difference_as_percent": 0.3}, "search_by_charge": {"+1": "It found no state more than 0.05 eV lower.", "−1": "It found no state more than 0.05 eV lower."}}}, "HSE06": {"method": {"name": "HSE06 supercell at one k-point, with the atoms relaxed from where r²SCAN+rVV10 left them after a search in PBEsol, and corrected for its size, with r²SCAN+rVV10's changes of energy in a larger supercell of 95 atoms at four k-points", "program": "Our DFT code, after the semilocal runs in VASP 6.6.1, with our own scripts for the search, the relaxations and the size correction", "known_error": "As it's run here, 22 levels of single acceptors were 0.12 eV from measured ones on average, or 29% of their mean depth. It gave no value for 2 more, which may be the harder ones. For impurities of all sorts it missed our pass mark in Ge, since it lacked over a fifth of the levels and it often mistook the change from one guest to another: 30 levels were 24% of the gap off on average, and mostly too high. The tests of the method as it's run here weren't blind: the calculation, and our rules for which values count, were refined after results on those cases had been seen, though nothing was fitted to them."}, "values": {"host_band_gap_eV": 0.86, "stable_charges": [1, -1], "transition_levels": [{"charges": "+1/-1", "above_valence_band_eV": 0.11, "below_conduction_band_eV": 0.75}]}}, "DD-RSH-CAM": {"method": {"name": "DD-RSH-CAM supercell at one k-point, with the atoms relaxed from where r²SCAN+rVV10 left them after a search in PBEsol, and corrected for its size, with r²SCAN+rVV10's changes of energy in a larger supercell of 95 atoms at four k-points", "program": "Our DFT code, after the semilocal runs in VASP 6.6.1, with our own scripts for the search, the relaxations and the size correction", "known_error": "As it's run here, 20 levels of single acceptors were 0.53 eV from measured ones on average, or 122% of their mean depth, and mostly too deep. We count that as a miss. It gave no value for 4 more, which may be the harder ones. For impurities of all sorts it missed our pass mark in Ge, since it lacked over a fifth of the levels and it often mistook the change from one guest to another: 30 levels were 23% of the gap off on average, and mostly too high. The tests of the method as it's run here weren't blind: the calculation, and our rules for which values count, were refined after results on those cases had been seen, though nothing was fitted to them."}, "values": {"host_band_gap_eV": 0.7, "stable_charges": [0, -1], "transition_levels": [{"charges": "0/-1", "rests_on": "a hydrogen-like model with r²SCAN's band mass", "above_valence_band_eV": 0.0, "below_conduction_band_eV": 0.7, "kind": "shallow acceptor"}]}}}, "agreement": "The functionals r²SCAN+rVV10, HSE06 and DD-RSH-CAM agree that this defect can turn negative (an acceptor level), but not on whether it can also turn positive (a donor level): in r²SCAN+rVV10 and HSE06 it is stable at a charge of +1 and −1; in DD-RSH-CAM at 0 and −1. A level counts here however deep it is, and needn't dope the crystal. Further charges may be stable in r²SCAN+rVV10. The one level that can be compared is (+1/−1): r²SCAN+rVV10 and HSE06 put it 5% and 13% of the way up their gaps, and differ by 8% of the gap. These results aren't independent: the hybrids start from r²SCAN+rVV10's structures and spins, or from each other's, and try no other charge, and r²SCAN+rVV10 takes HSE06's band edges.", "formation_energy_from_the_elements_in_mid_gap": {"about": "The guest comes from its element at 0 K, and any atom that it replaces returns to its own, so no compound limits their chemical potentials. The Fermi level is in the middle of HSE06's gap, and each method has its own lowest charge there. The elements have r²SCAN's structures and magnetic orders in each method, but for weak moments and moves worth under 0.05 eV, and any change that r²SCAN found in a larger supercell is added in each. Unless it's noted otherwise, the r²SCAN and rev-vdW-DF2 values are VASP's, shifted by our DFT code's difference from it on single points in r²SCAN. The HSE06 value comes from the same code and supercells as its levels, with no dispersion forces. The rev-vdW-DF2 value comes from single points in VASP on r²SCAN's structures and spins, at each charge within 0.5 eV of the lowest in r²SCAN. HSE06's and rev-vdW-DF2's formation energies haven't been checked against measurements.", "r²SCAN+rVV10": {"program": "VASP, shifted towards our DFT code", "charge": -1, "energy_eV": 0.75}, "HSE06": {"program": "our DFT code", "charge": -1, "energy_eV": 0.72, "by_charge_with_fermi_level_at_valence_band_top_eV": {"+1": 0.93, "−1": 1.15}}, "rev-vdW-DF2": {"program": "VASP, shifted towards our DFT code", "charge": -1, "energy_eV": 0.65}, "agreement": {"on_the_sign": "they agree", "spread_eV": 0.1, "spread_as_percent_of_the_mean_size": 14}}, "explaining_quantities": {"about": "These are for the first supercell, and the charges that came out stable, except those whose energy is only an estimate. Each functional relaxes from the last one's structure, and stops once it's predicted to gain under 8 meV more (16 in r²SCAN, after its first step), so distances may be a few hundredths of an Å off its own minimum, or still the last one's. One k-point can split bonds that should be equal, by as much as 6% for a soft centre in a narrow gap, and so a splitting of that size doesn't show a real distortion. A guest's move off its site may be false too. Orbitals are Kohn–Sham ones at the supercell's one k-point, which misses the band edges, and count from that functional's own valence-band top with no correction for the cell's charge, so they aren't transition levels. The nearest atoms needn't all be bonded.", "host_band_edges_on_r²SCAN+rVV10's_structure_with_the_mean_potentials_aligned": {"r²SCAN+rVV10": {"valence_band_top_eV": 0.0, "conduction_band_bottom_eV": 0.66}, "HSE06": {"valence_band_top_eV": -0.18, "conduction_band_bottom_eV": 0.66}}, "host_static_permittivity_in_r²SCAN_principal_values": [23.5, 102.9, 102.9], "r²SCAN+rVV10": {"moments_and_shares": "within VASP's atomic spheres", "nearest_atoms_of_the_replaced_atom_Å": {"Bi": [3.05, 3.08, 3.11], "Te": [3.75, 3.81]}, "by_charge": {"+1": {"nearest_atoms_Å": {"Te": [2.85, 3.56, 3.57], "Bi": [3.08, 3.17]}, "guest_off_its_site_Å": 0.57, "largest_move_of_a_host_atom_Å": 0.49, "the_cell's_moment_μB": 0, "highest_filled_orbital": {"eV": -0.34, "percent_on_the_guest": 2}, "lowest_empty_orbital": {"eV": 0.56, "percent_on_the_guest": 10}}, "-1": {"no_atom_moved_in_this_functional": true, "nearest_atoms_Å": {"Bi": [3.0, 3.05, 3.08], "Te": [3.56, 3.64, 3.71]}, "guest_off_its_site_Å": 0.22, "largest_move_of_a_host_atom_Å": 0.2, "the_cell's_moment_μB": 0, "highest_filled_orbital": {"eV": -0.2, "percent_on_the_guest": 9}, "lowest_empty_orbital": {"eV": 1.17, "percent_on_the_guest": 0}}}}, "HSE06": {"moments_and_shares": "Hirshfeld's and Voronoi's, in our DFT code", "nearest_atoms_of_the_replaced_atom_Å": {"Bi": [3.05, 3.07, 3.09]}, "by_charge": {"+1": {"nearest_atoms_Å": {"Te": [2.81], "Bi": [3.06, 3.15]}, "guest_off_its_site_Å": 0.59, "largest_move_of_a_host_atom_Å": 0.53, "the_cell's_moment_μB": 0, "highest_filled_orbital": {"eV": -0.32, "percent_on_the_guest": 3}, "lowest_empty_orbital": {"eV": 0.95, "percent_on_the_guest": 12}}, "-1": {"no_atom_moved_in_this_functional": true, "nearest_atoms_Å": {"Bi": [3.0, 3.04, 3.06], "Te": [3.61, 3.68, 3.74]}, "guest_off_its_site_Å": 0.22, "largest_move_of_a_host_atom_Å": 0.2, "the_cell's_moment_μB": 0, "highest_filled_orbital": {"eV": -0.17, "percent_on_the_guest": 11}, "lowest_empty_orbital": {"eV": 1.45, "percent_on_the_guest": 1}}}}, "DD-RSH-CAM": {"moments_and_shares": "Hirshfeld's and Voronoi's, in our DFT code", "nearest_atoms_of_the_replaced_atom_Å": {"Bi": [3.05, 3.08, 3.11], "Te": [3.75, 3.81]}, "by_charge": {"-1": {"no_atom_moved_in_this_functional": true, "nearest_atoms_Å": {"Bi": [3.0, 3.05, 3.08], "Te": [3.56, 3.64, 3.71]}, "guest_off_its_site_Å": 0.22, "largest_move_of_a_host_atom_Å": 0.2, "the_cell's_moment_μB": 0, "highest_filled_orbital": {"eV": -0.22, "percent_on_the_guest": 10}, "lowest_empty_orbital": {"eV": 1.27, "percent_on_the_guest": 1}}}}}, "structure": {"host": {"relaxed_in": "r²SCAN+rVV10", "relaxed_by": "our DFT code", "cell": {"a": 4.395, "c": 31.38}, "sites": [["Bi", "6c", 0, 0, 0.3984], ["Te", "3a", 0, 0, 0], ["Te", "6c", 0, 0, 0.2137]], "starting_structure": "a measured one from the Crystallography Open Database"}, "defect_in_r²SCAN+rVV10": {"supercell_vectors_Å": [[-10.987, 3.806, 0.0], [-2.197, 6.344, -10.46], [-2.197, -8.881, -10.46]], "the_16_nearest_atoms_from_the_guest_by_charge_Å": {"+1": [["Te", 0.0, -2.04, -1.99], ["Bi", 2.11, -1.12, 1.94], ["Bi", -2.15, -1.07, 2.06], ["Te", 2.21, 1.48, -2.36], ["Te", -2.25, 1.52, -2.31], ["Bi", -0.03, 2.97, 2.36], ["Te", -2.22, -3.63, 0.52], ["Te", 2.26, -3.64, 0.46], ["Te", -4.41, 0.25, 0.49], ["Te", 4.42, 0.26, 0.48], ["Bi", -2.2, -0.95, -3.92], ["Te", -2.18, 4.07, 0.52], ["Te", 2.21, 4.06, 0.51], ["Bi", 2.26, -0.99, -4.07], ["Te", 0.02, -2.31, 4.29], ["Bi", 0.0, 2.77, -4.14]], "-1": [["Bi", -0.04, 2.39, 1.82], ["Bi", 2.11, -1.23, 1.83], ["Bi", -2.14, -1.23, 1.85], ["Te", 2.13, 1.18, -2.59], ["Te", -2.24, 1.19, -2.61], ["Te", -0.02, -2.62, -2.63], ["Te", -2.18, -3.79, 0.19], ["Te", 2.21, -3.79, 0.2], ["Te", -4.39, 0.04, 0.2], ["Te", 4.41, 0.04, 0.2], ["Te", 2.19, 3.82, 0.22], ["Te", -2.21, 3.82, 0.2], ["Te", 2.17, 1.24, 4.01], ["Te", -0.01, -2.56, 4.01], ["Te", -2.23, 1.22, 4.02], ["Bi", -0.04, 2.47, -4.37]]}}}, "notes": {"on all the methods": ["Charges from +1 to −1 were calculated, in a supercell of 50 atoms whose images lie 11.6 Å apart. There, at one mean-value k-point, away from Γ, VASP relaxed 46 defect structures with PBEsol, and then, with r²SCAN+rVV10, the best at each charge that the defect held. A relaxation stops, often at its first step in the second functional, once it is predicted to gain under 4 meV more in the first or 8 meV in the second (16 after its first step), and that gain is counted. One that runs out of steps may have up to 50 meV left. The size correction (after Kumagai and Oba) uses a static permittivity of 23 to 103 by axis. Of the structures in PBEsol, 12 began from random distortions on the reported site, at charges of +1, 0 and −1. Where PBEsol left other forms near the best there, the lowest few were relaxed in r²SCAN+rVV10 too. Last, four in PBEsol began from the best structure of a nearby charge. That stage found no clearly lower state that is counted. Since the first supercell's size can decide between close structures, one more of them, at a charge of +1, was relaxed in r²SCAN+rVV10 in a larger one too. No clearly lower state came of that. Each of two sites of Te had its own search through the charges. The numbers here are for the site Te2, on which the defect costs least in r²SCAN+rVV10, to within 0.05 eV, at a charge of +1.", "The levels on the other site are only for information, and are from r²SCAN+rVV10's energies in the first supercell, counted from HSE06's valence-band top. On Te1 it costs 0.19 eV more in mid-gap, and has (0/−1) shallow, under 0.01 eV from the valence-band top by a hydrogen-like model.", "Only the nearest neighbours are listed, so longer bonds may be left out.", "An element's sites are numbered in the order in which the structure lists them.", "Every value leaves out spin–orbit coupling, which in r²SCAN+rVV10 narrows the host's gap by 0.60 eV (88%).", "The host was relaxed with its symmetry kept. On a coarser k-mesh that both codes took, VASP's gap with the supercell's PAW files differs from our DFT code's in HSE06 by −0.060 eV (−7.1%), and in DD-RSH-CAM by −0.023 eV (−3.4%). The conduction-band bottom is set by our DFT code's gap, so depths below it from VASP's cells would change by as much against VASP's own.", "DD-RSH-CAM's share of exact exchange comes from the electronic permittivity in r²SCAN, and wasn't made self-consistent. Fitted to the screening in the random-phase approximation on r²SCAN's bands, its inverse range is 1.16 Å⁻¹.", "Spin–orbit coupling closes the host's gap in r²SCAN, or nearly does, and may invert its bands, so that gap's change may understate how far the edges move.", "The search can still miss a lower structure. In 91 settled defects of a random sample, twelve further random starting structures at each charge that they held lowered the least energy at some Fermi level by over 0.1 eV in 11, in r²SCAN's first supercell. The median of those falls was 0.4 eV (17% of the gap), and the largest 1.9 eV. Counting unstable charges too, 27 of 424 states fell by over 0.1 eV. This record's values include no such further random structures.", "To scale any error here, 0.1 eV is 12% of this crystal's gap in HSE06. The tests and other runs of ours that the methods' notes cite mostly used earlier builds of the programs."], "on r²SCAN+rVV10": ["Aligned by the mean electrostatic potential, HSE06's valence-band top lies 0.18 eV below r²SCAN+rVV10's, and its conduction-band bottom level with r²SCAN+rVV10's, whose gap is 0.66 eV with the supercell's settings. Unless it is said below, a deep level stays put while those edges move, so its depth changes by that edge's shift.", "With r²SCAN+rVV10, VASP also relaxed the states that are stable or nearly so in a larger supercell, of 95 atoms whose images lie 15.2 Å apart, and corrected them likewise. That changed their energies by +0.33 eV at +1, +0.06 eV at 0 and +0.05 eV at −1. In that cell they and the perfect crystal were last relaxed with four k-points in place of one, which by itself changed their energies by up to 0.07 eV, except that a state with a trapped or a widely spread carrier kept one, and takes that change from a state without it. The results include those changes, while the structures are the first cell's. Any other charge takes the change of the nearest one that was repeated. Counting from the valence-band top, the first cell alone gave (+1/−1) at 0.18 eV. A still larger cell might move (+1/−1) by up to as much again, either way.", "The level (+1/−1) takes more than one electron at once, but there the charge 0 lies 0.04 eV higher by a hydrogen-like estimate, so near that a negative U isn't shown.", "At a charge of −1, it has 3 Bi at 3.00 to 3.08 Å and 2 Te at 3.56 to 3.64 Å, where Te had 3 Bi at 3.06 Å. At a charge of +1, it has 1 Te at 2.85 Å and 2 Bi at 3.08 to 3.17 Å, where Te had 3 Bi at 3.06 Å (of which 1 Bi is now 3.80 Å away), and lies 0.6 Å off the site.", "With the Fermi level less than 0.10 eV below the conduction-band bottom its energy is below zero, so it would form until it had pushed the Fermi level back.", "The level (+1/−1) lies so near the valence-band top that the charge +1 may not be stable.", "The chemical potentials rest on energies at 0 K in r²SCAN+rVV10, by our DFT code, of the elements, the host and any competing phases, each relaxed within its symmetry and searched for lower magnetic states in small cells. Those phases were picked from lists of known and predicted crystals by earlier calculations and learned potentials' estimates, so one may have been missed. Unmeasured cells that seem to be only the host with a little of the guest weren't counted.", "The potentials depend on a compound of which our lists have no measured structure. If it isn't really so stable, the defect would usually cost less."], "on HSE06": ["Our DFT code then relaxed the perfect cell and three of the defect's structures in HSE06, on the same lattice but without dispersion forces. The perfect cell's atoms moved by up to 0.03 Å, which gained 0.03 eV, and the defect's structures were given the same moves beforehand. The valence-band top and the gap of 0.86 eV are HSE06's by our DFT code for the crystal's own cell, whose atoms were relaxed likewise, but on a k-mesh and with its symmetry kept. That widened the gap by 0.02 eV.", "At each structure's end our DFT code searched for a lower electronic state, with the net spin free. The atoms were held in that search, so it can miss a state that is lower only once they have moved. For the states that count it found none more than 0.03 eV lower.", "With r²SCAN+rVV10, VASP also relaxed the states that are stable or nearly so in a larger supercell, of 95 atoms whose images lie 15.2 Å apart, and corrected them likewise. That changed their energies by +0.33 eV at +1, +0.06 eV at 0 and +0.05 eV at −1. In that cell they and the perfect crystal were last relaxed with four k-points in place of one, which by itself changed their energies by up to 0.07 eV, except that a state with a trapped or a widely spread carrier kept one, and takes that change from a state without it. HSE06 wasn't run in that cell, and its energies at those charges are given the same changes. A still larger cell might move a level by up to as much again, either way. Any other charge takes the change of the nearest one that was repeated.", "As the Fermi level rises through the gap, the defect's charge goes from +1 to −1. (+1/−1) lies 0.11 eV above the valence-band top and 0.75 eV below the conduction-band bottom. It takes more than one electron at once (negative U), and there the charge 0 lies 0.11 eV higher by a hydrogen-like estimate.", "Counting from the valence-band top, the study from r²SCAN+rVV10's energies, in HSE06's gap of 0.84 eV on r²SCAN's structure, has (+1/−1) at 0.04 eV.", "At a charge of −1, it has 3 Bi at 3.00 to 3.06 Å and 1 Te at 3.61 Å, where Te had 3 Bi at 3.05 Å. At a charge of +1, it has 1 Te at 2.81 Å and 2 Bi at 3.06 to 3.15 Å, where Te had 3 Bi at 3.05 Å (of which 1 Bi is now 3.83 Å away), and lies 0.6 Å off the site.", "The defect's own relaxation in HSE06 gained 0.03 eV at +1, 0.00 eV at 0 and 0.00 eV at −1.", "The level (+1/−1) lies so near the valence-band top that the charge +1 may not be stable."], "on DD-RSH-CAM": ["Our DFT code then relaxed the perfect cell and three of the defect's structures in DD-RSH-CAM, on the same lattice but without dispersion forces. The perfect cell's atoms hardly moved. The valence-band top and the gap of 0.70 eV are DD-RSH-CAM's by our DFT code for the crystal's own cell, whose atoms were relaxed likewise, but on a k-mesh and with its symmetry kept. That hardly changed the gap. DD-RSH-CAM's share of exact exchange falls from 100% at short range to 4% at long range, which is the inverse of the crystal's electronic permittivity, and is half way between at 0.4 Å.", "At each structure's end our DFT code searched for a lower electronic state, with the net spin free. The atoms were held in that search, so it can miss a state that is lower only once they have moved. For the states that count it found none more than 0.03 eV lower.", "With r²SCAN+rVV10, VASP also relaxed the states that are stable or nearly so in a larger supercell, of 95 atoms whose images lie 15.2 Å apart, and corrected them likewise. That changed their energies by +0.33 eV at +1, +0.06 eV at 0 and +0.05 eV at −1. In that cell they and the perfect crystal were last relaxed with four k-points in place of one, which by itself changed their energies by up to 0.07 eV, except that a state with a trapped or a widely spread carrier kept one, and takes that change from a state without it. DD-RSH-CAM wasn't run in that cell, and its energies at those charges are given the same changes. A still larger cell might move a level by up to as much again, either way. Any other charge takes the change of the nearest one that was repeated.", "As the Fermi level rises through the gap, the defect's charge goes from 0 to −1. (0/−1) is shallow: no deeper state of its hole was found, and a hydrogen-like model with a calculated band mass of 0.22 free-electron masses binds it by under 0.01 eV. No positive state was found to be stable in the gap (though the crossing (+1/−1) lies only 0.03 eV inside the valence band).", "Counting from the valence-band top, the study from r²SCAN+rVV10's energies, in HSE06's gap of 0.8 eV, has (+1/−1) at 0.04 eV. That puts (+1/−1) 0.80 eV below HSE06's conduction-band bottom.", "At a charge of −1, it has 3 Bi at 3.00 to 3.08 Å and 2 Te at 3.56 to 3.64 Å, where Te had 3 Bi at 3.06 Å.", "The defect's own relaxation in DD-RSH-CAM gained 0.01 eV at +1, 0.00 eV at 0 and 0.00 eV at −1.", "A shallow level's depth isn't the hybrid's own, since the model takes the mass and permittivity that the study in r²SCAN used."]}, "run_times": ["HSE06 single point, with a search for lower states, in our DFT code (50 atoms): 195 s on 8 vCPUs (AMD EPYC).", "HSE06 relaxation, with a search for lower states, in our DFT code (50 atoms): 16 s on one H200.", "HSE06 band edges of the host in our DFT code, 2 runs (5 atoms): 8 to 13 s each on 16 vCPUs (AMD EPYC, Intel Xeon).", "HSE06 relaxation of the host's own cell in our DFT code (5 atoms): 56 s on 8 vCPUs (Intel Xeon).", "HSE06 relaxation, with a search for lower states, in our DFT code, 3 runs (50 atoms): 285 to 481 s each on 8 vCPUs (AMD EPYC).", "DD-RSH-CAM single point, with a search for lower states, in our DFT code (50 atoms): 228 s on 8 vCPUs (AMD EPYC).", "DD-RSH-CAM relaxation, with a search for lower states, in our DFT code, 4 runs (50 atoms): 136 to 880 s each on 8 vCPUs (AMD EPYC, Intel Xeon).", "DD-RSH-CAM band edges of the host in our DFT code (5 atoms): 8 s on 16 vCPUs (AMD EPYC).", "DD-RSH-CAM relaxation of the host's own cell in our DFT code (5 atoms): 15 s on 8 vCPUs (AMD EPYC).", "HSE06 single point of a reference in our DFT code, 2 runs (2 to 3 atoms): 18 to 22 s each on 8 vCPUs (AMD EPYC).", "r²SCAN+rVV10 single point, with a search for lower states, in our DFT code, 3 runs (50 atoms): 40 to 127 s each on 8 vCPUs (AMD EPYC, Intel Xeon).", "r²SCAN+rVV10 single point of a reference in our DFT code, 2 runs (2 to 3 atoms): 5 to 6 s each on 8 vCPUs (AMD EPYC, Intel Xeon)."]}